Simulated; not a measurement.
{"reaction": "Bi(OEt)3 → Bi(OEt)2 + OEt", "what": "Loss of OEt from triethoxobismuth as a radical, in the gas", "ligands": {"OEt": "ethoxo"}, "about": "Each species is calculated as one uncharged molecule in vacuum, in its lowest form found, whatever its form in a real solid, liquid or vapour. Molecules are chosen to fill series, and some have never been made.", "series": ["Loss of OEt from M(OEt)3 as a radical, in the gas", "Loss of X from BiX3 as a radical, in the gas", "Loss of OEt from Bi(OEt)Z2 as a radical, in the gas"], "method": {"program": "The DFT code, in Gaussian basis sets, with all electrons and scalar relativity (X2C).", "structures": "Shapes, conformers and spins were searched with the learned potential OrbMol-v2. The lowest few of each spin were then relaxed in PBE0-D3(BJ), which also gave the harmonic vibrations. That used x2c-TZVPPall on C and H, and the energies' basis on other atoms.", "energies": "Single points on those structures, each with a search for lower electronic states, in x2c-TZVPPall (quadruple zeta from K on) with added diffuse functions, and with no counterpoise correction. Open shells are unrestricted, and so is a singlet where that lowers it. Each species has the spin that is lowest in ωB97M-V, which is the main method. ωB97M(2) is a double hybrid.", "CCSD(T)": "On restricted Hartree–Fock orbitals, in x2c-TZVPPall, plus MP2's change on going to x2c-QZVPPall with added diffuse functions. Hf to Hg instead have cc-pwCVTZ-PP and cc-pwCVQZ-PP, with core potentials. The valence is correlated, with any shells just under it, and the rest is frozen. It isn't extrapolated to a complete basis.", "thermal_terms": "An ideal gas at 1 bar, of rigid rotors with PBE0-D3(BJ)'s unscaled harmonic vibrations. The entropy of modes under about 100 cm⁻¹ is damped by Grimme's formula. Only one conformer counts, so entropies and free energies of floppy molecules are rough. All the methods share these terms, and the spin–orbit shift.", "charges_and_bond_orders": "Intrinsic charges and spin populations come from the DFT code's own form of intrinsic atomic orbitals, and bond orders are Wiberg–Mayer indices in similar orbitals.", "spin_orbit_coupling": "Its shift is that of self-consistent two-component PBE0, in a triple-zeta basis with spin–orbit core potentials on heavy atoms. A light degenerate radical has its first-order lowering instead, and a free F, Cl or Br atom has its hydride's shift plus that lowering (an atom's from the DFT code's built-in PBE atom)."}, "check_against_measurements": "This reaction counts as unchecked, as the check had too few cases like it. On 36 measured main-group bond enthalpies (nearly all to H, halogens or alkyls, and none of them to Ga or In), ωB97M-V is off by a mean of 10 kJ/mol (3.1%), and passes the marks that were set beforehand.", "check_of_the_search": "Of 139 random reactions that were searched again, with 2.5 times the effort and other random starts, 0 of 263 species and 2 of 32 saddles came out over 4 kJ/mol lower. The largest fall in a barrier was 41 kJ/mol (13%). The reaction enthalpies moved by a mean of 0.1 kJ/mol (0.04%). That leaves out 1 whose repeat hadn't ended.", "products_less_reactants": {"enthalpy_at_298_K_kJ_per_mol": {"ωB97M-V": 266.0, "PBE0-D3(BJ)": 254.6, "r²SCAN-D4": 254.5, "ωB97M(2)": 278.6, "CCSD(T)": 280.7}, "agreement": "The 5 values agree on its sign. They span 26 kJ/mol, or 10% of ωB97M-V's.", "its_parts_kJ_per_mol": {"ωB97M-V electronic energy": 296.7, "spin–orbit shift": -16.5, "PBE0-D3(BJ) zero-point energy": -15.7, "heating to 298 K": 1.5}, "PBE0-D3(BJ)_entropy_at_298_K_J_per_mol_K": 188, "ωB97M-V_Gibbs_energy_at_1_bar_kJ_per_mol": {"298 K": 210, "500 K": 170, "700 K": 131}, "D3(BJ)_dispersion's_part_of_PBE0's_value_kJ_per_mol": 14.4}, "the_broken_bond_in_PBE0-D3(BJ)": {"ligand": "OEt", "distances_Å": {"Bi–O": 2.058}, "bond_order": 0.72, "relaxed_force_constant_N_per_m": 264, "ligand's_intrinsic_charge_e": -0.5, "ligand's_Bader_charge_e": -0.61, "electronic_energy_to_part_the_unrelaxed_fragments_kJ_per_mol": 299, "their_relaxation_afterwards_kJ_per_mol": {"the rest": -5, "the ligand": -9}}, "ceilings_on_the_rate": {"method": "A rough ceiling, as no path was searched: the equilibrium constant, times the rate at which the two products would rejoin if every collision of hard spheres 5 Å across did so, and at most kT/h. A barrier to rejoining, a change of spin or the need to line up makes the real rate lower, perhaps by powers of ten. It's the forward rate alone, in the high-pressure limit, so a small molecule at a reactor's pressure can be far slower, and a surface far faster. The rates aren't checked against measurements, and an error of 10 kJ/mol changes one 8-fold at 300 °C. The methods share their entropies, whose error can be tenfold too, and isn't in the spread.", "200 °C": {"log10_of_the_rate_per_s": {"ωB97M-V": -9.6, "PBE0-D3(BJ)": -8.3, "r²SCAN-D4": -8.3, "ωB97M(2)": -11.0, "CCSD(T)": -11.2}, "spread_across_methods_in_powers_of_ten": 2.9, "in_ωB97M-V": {"set_by": "the products' parting", "ΔH_kJ_per_mol": 265, "log10_of_the_prefactor_of_exp(−ΔH/RT)_per_s": 19.6}}, "300 °C": {"log10_of_the_rate_per_s": {"ωB97M-V": -4.5, "PBE0-D3(BJ)": -3.4, "r²SCAN-D4": -3.4, "ωB97M(2)": -5.6, "CCSD(T)": -5.8}, "spread_across_methods_in_powers_of_ten": 2.4, "in_ωB97M-V": {"set_by": "the products' parting", "ΔH_kJ_per_mol": 264, "log10_of_the_prefactor_of_exp(−ΔH/RT)_per_s": 19.6}}, "400 °C": {"log10_of_the_rate_per_s": {"ωB97M-V": -0.9, "PBE0-D3(BJ)": 0.0, "r²SCAN-D4": 0.0, "ωB97M(2)": -1.8, "CCSD(T)": -2.0}, "spread_across_methods_in_powers_of_ten": 2.0, "in_ωB97M-V": {"set_by": "the products' parting", "ΔH_kJ_per_mol": 263, "log10_of_the_prefactor_of_exp(−ΔH/RT)_per_s": 19.5}}}, "species": [{"species": "Bi(OEt)3", "name": "triethoxobismuth", "formula": "C6H15BiO3", "spin": "singlet", "starts_relaxed": {"by the learned potential": 64, "by DFT, until clearly higher": 3}, "in_PBE0-D3(BJ)": {"bonds_to_the_centre": [{"ligand": "OEt", "count": 2, "distances_Å": {"Bi–O": 2.055}, "bond_order": 0.74, "relaxed_force_constant_N_per_m": 265, "ligand's_intrinsic_charge_e": -0.49}, {"ligand": "OEt", "count": 1, "distances_Å": {"Bi–O": 2.044}, "bond_order": 0.77, "relaxed_force_constant_N_per_m": 271, "ligand's_intrinsic_charge_e": -0.48}], "angles_degrees": {"O–Bi–O": [94, 96, 100]}, "centre's_charge_e": {"intrinsic": 1.47, "Bader": 1.81}, "dipole_moment_D": 1.07, "highest_filled_level_eV": -7.34, "orbital_gap_eV": 6.52, "zero_point_energy_kJ_per_mol": 550.2, "entropy_at_298_K_J_per_mol_K": 525, "strongest_harmonic_infrared_bands_[cm⁻¹,km/mol]": [[1088, 216], [1121, 111], [1137, 172], [1409, 98], [2995, 109]], "atoms_Å": "Bi 0.000 0.000 0.000; C -1.670 3.703 -1.586; C -1.703 2.378 -0.861; O -0.399 1.835 -0.834; H -1.000 4.400 -1.080; H -2.669 4.145 -1.620; H -1.315 3.569 -2.609; H -2.394 1.690 -1.364; H -2.082 2.523 0.159; C -1.569 2.221 3.231; C -0.345 1.808 2.445; O -0.532 0.510 1.922; H -2.448 2.258 2.585; H -1.766 1.507 4.033; H -1.426 3.210 3.674; H -0.153 2.538 1.648; H 0.535 1.810 3.101; C -3.096 -1.811 1.450; C -2.946 -0.747 0.387; O -1.774 -0.942 -0.380; H -3.077 -2.806 1.001; H -4.043 -1.690 1.982; H -2.285 -1.737 2.176; H -2.954 0.241 0.859; H -3.790 -0.781 -0.311"}}, {"species": "Bi(OEt)2", "name": "diethoxobismuth", "formula": "C4H10BiO2", "spin": "doublet", "⟨S²⟩_in_ωB97M-V": 0.753, "starts_relaxed": {"by the learned potential": 32, "by DFT, until clearly higher": 3}, "in_PBE0-D3(BJ)": {"bonds_to_the_centre": [{"ligand": "OEt", "count": 2, "distances_Å": {"Bi–O": 2.063}, "bond_order": 0.79, "relaxed_force_constant_N_per_m": 263, "ligand's_intrinsic_charge_e": -0.47}], "angles_degrees": {"O–Bi–O": [96]}, "centre's_charge_e": {"intrinsic": 0.94, "Bader": 1.19}, "centre's_intrinsic_spin_population": 0.92, "dipole_moment_D": 0.95, "highest_filled_level_eV": -5.44, "orbital_gap_eV": 2.92, "zero_point_energy_kJ_per_mol": 365.3, "entropy_at_298_K_J_per_mol_K": 434, "strongest_harmonic_infrared_bands_[cm⁻¹,km/mol]": [[494, 104], [1086, 186], [1125, 116], [3007, 94], [3111, 83]], "atoms_Å": "Bi 0.000 0.000 0.000; C 1.617 -2.306 -2.405; C 2.069 -1.989 -0.996; O 0.981 -1.811 -0.114; H 2.475 -2.490 -3.055; H 1.050 -1.471 -2.827; H 0.979 -3.191 -2.412; H 2.662 -2.820 -0.598; H 2.721 -1.107 -1.002; C 2.231 1.338 2.637; C 2.636 0.801 1.281; O 1.702 1.133 0.277; H 2.994 1.113 3.386; H 2.093 2.419 2.595; H 1.292 0.885 2.969; H 2.785 -0.285 1.339; H 3.594 1.237 0.977"}}, {"species": "OEt", "name": "ethoxyl radical", "formula": "C2H5O", "smiles": "CC[O]", "spin": "doublet", "⟨S²⟩_in_ωB97M-V": 0.754}], "run_times": ["search over shapes, conformers and spins, with the learned potential OrbMol-v2, 3 runs (8 to 25 atoms): 22 to 489 s each on 4 vCPUs (AMD EPYC).", "PBE0-D3(BJ) relaxations and vibrations, in the DFT code (25 atoms): 447 s on 16 vCPUs (AMD EPYC).", "single points in four functionals, with PBE0's charges and bond orders, in the DFT code (25 atoms): 149 s on 16 vCPUs (AMD EPYC).", "PBE0-D3(BJ) relaxations and vibrations, in the DFT code (17 atoms): 563 s on 8 vCPUs (AMD EPYC).", "single points in four functionals, with PBE0's charges and bond orders, in the DFT code (17 atoms): 163 s on 8 vCPUs (AMD EPYC).", "PBE0-D3(BJ) relaxations and vibrations, in the DFT code (8 atoms): 45 s on 4 vCPUs (AMD EPYC).", "single points in four functionals, with PBE0's charges and bond orders, in the DFT code (8 atoms): 31 s on 4 vCPUs (AMD EPYC).", "PBE0 single points without and with spin–orbit coupling, in the DFT code, 2 runs (17 to 25 atoms): 26 to 42 s each on 8 vCPUs (AMD EPYC).", "CCSD(T) in a triple-zeta basis, and MP2 in a quadruple-zeta one, in the DFT code (25 atoms): 35 s on one H100.", "CCSD(T) in a triple-zeta basis, and MP2 in a quadruple-zeta one, in the DFT code, in which at least one calculation stopped for want of memory (17 atoms): 168 s on 16 vCPUs (AMD EPYC).", "CCSD(T) in a triple-zeta basis, and MP2 in a quadruple-zeta one, in the DFT code (17 atoms): 988 s on 32 vCPUs (AMD EPYC).", "PBE0 single points without and with spin–orbit coupling, in the DFT code (8 atoms): 19 s on 4 vCPUs (AMD EPYC).", "CCSD(T) in a triple-zeta basis, and MP2 in a quadruple-zeta one, in the DFT code (8 atoms): 27 s on 8 vCPUs (AMD EPYC).", "PBE0-D3(BJ) single points of the two unrelaxed fragments, in the DFT code (17 atoms): 20 s on 8 vCPUs (AMD EPYC)."]}